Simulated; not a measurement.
{"formula": "CaIn2TiO6", "space_group": "R3", "property": "effective masses", "method": {"name": "r²SCAN without spin–orbit coupling or phonons, as the bare bands' conductivity masses, averaged over each edge's carriers at 300 K", "program": "The DFT code and BoltzTraP2 26.3.1", "known_error": "We have no test on bands as narrow as its holes', whose masses depend strongly on the functional, and whose real carriers often hop as small polarons, while in our tests the electrons' masses of 12 semiconductors were 8% off HSE06's."}, "notes": ["A carrier's mass is the harmonic mean over directions.", "The distance to the next band is the least at one k-point, among the states within 0.1 eV of the edge.", "Coordinates of k are in the reciprocal axes of the conventional cell.", "The remaining notes are on the crystal's structure and ground state.", "In a wide-gap oxide of Ti, V, Nb, Ta, Mo or W, the gap in r²SCAN is typically 0 to 15% below the measured edge of absorption, by our tests."], "values": {"electron_mass_mₑ": 0.49, "electron_masses_by_direction_mₑ": {"in the ab plane": 0.47, "along c": 0.54}, "electron_density_of_states_mass_mₑ": 0.47, "effective_density_of_conduction_states_at_300_K_per_cm3": 8.2e+18, "conduction_bottom_at": "Γ", "distance_to_the_next_conduction_band_eV": 0.33, "hole_mass_mₑ": 5.4, "hole_masses_by_direction_mₑ": {"in the ab plane": 4.9, "along c": 6.9}, "hole_density_of_states_mass_mₑ": 20, "effective_density_of_valence_states_at_300_K_per_cm3": 2.3e+21, "valence_top_at": "near k = (0, 0.03, 0.55)", "distance_to_the_next_valence_band_eV": 0.0}, "structure": {"cell": {"a": 5.449, "c": 14.524}, "sites": [["Ca", "3a", 0, 0, 0], ["In", "3a", 0, 0, 0.2178], ["In", "3a", 0, 0, 0.7209], ["Ti", "3a", 0, 0, 0.5118], ["O", "9b", 0.0282, 0.338, 0.1181], ["O", "9b", 0.0676, 0.6858, 0.2745]], "relaxed_in": "r²SCAN", "starting_structure": "a calculated one from the Alexandria database"}, "ground_state": {"method": "r²SCAN", "program": "dft", "energy_above_hull_meV_per_atom": 95, "magnetic_order": "none"}, "run_times": {"this_property": ["r²SCAN single point with band energies, 2 runs (10 atoms, 98 k-points): 8 s (bands at 1 k-point) and 14 s (bands at 74 k-points) on 4 vCPUs (AMD EPYC).", "r²SCAN single point with band energies, 4 runs (10 atoms, 98 k-points): from 10 s to 14 s (both of those: bands at 320 k-points) on 16 vCPUs (AMD EPYC), summing to 49 s.", "BoltzTraP2, band interpolation and Boltzmann transport (10 atoms, 7 bands, 602 irreducible k-points): 11 s on 4 vCPUs (Intel Xeon).", "Together these used 15 vCPU-minutes."]}}